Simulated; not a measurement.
{"formula": "K4AtO6", "space_group": "R-3c", "property": "electric field gradients and quadrupole couplings", "method": {"name": "r²SCAN", "program": "dft", "known_error": "In our tests on 74 crystals, none a known magnet or with a U, 83 quadrupole couplings lay typically 10% from the measured ones, but small ones can be far off, and in four salts with nearly degenerate d orbitals Fe's Mössbauer splittings were mostly 1.6 to 3 times too large."}, "notes": ["The gradients are for atoms at rest. Vzz is the tensor's principal value of largest size. A coupling is the size of eQVzz/h, for the isotope's tabulated quadrupole moment Q (Stone, IAEA, INDC(NDS)-0833, 2021). A site's number counts its element's sites in the structure's order.", "Spin–orbit coupling is left out, which can move the gradients at and beside At. In our tests it moved some heavy elements' by next to nothing, and Bi's in Bi₂Se₃ by over half.", "We haven't compared a gradient at At with measurement, so the known error doesn't cover it.", "The gradients are those of the magnetic state, whose order, uneven filling of the orbitals or slight distortion can give a site a gradient or an asymmetry that the structure's symmetry forbids. Where it makes a site's atoms differ, the largest is given. An NQR line leaves out the hyperfine field of that order, which would split it.", "The remaining notes are on the crystal's structure and ground state.", "Nearly all the compounds of At from which the hull is built are copies of like elements' compounds, so a missing competing phase is likelier than usual.", "Spin–orbit coupling, left out unless a result names it, is strong in At. In our r²SCAN tests it raised four astatides' formation energies by 0.2 eV per At atom, lowered KAtF₄'s by as much, and narrowed the astatides' gaps by up to 0.9 eV.", "Without a U, r²SCAN can turn an insulating oxide or halide with moments into a metal.", "r²SCAN can give a metal moments that are too large, or that the real one lacks, and can choose the wrong order."], "caution": "Some of these results are doubtful; see the notes after them.", "structure": {"cell": {"a": 10.367, "c": 13.146}, "sites": [["K", "6a", 0, 0, 0.25], ["K", "18e", 0.3468, 0, 0.25], ["At", "6b", 0, 0, 0], ["O", "36f", 0.0196, 0.1664, 0.4124]], "relaxed_in": "r²SCAN", "starting_structure": "a guess, made by putting other elements into another crystal's structure, with its cell estimated from like compounds, by learned potentials and a fit to DFT's volumes"}, "values": {"sites": {"K1": {"Vzz_1e21_V_per_m2": -5.52, "asymmetry": 0.0, "Vzz_axis": "along c", "isotope": "39K", "quadrupole_coupling_size_MHz": 8.05, "highest_NQR_line_MHz": 4.02}, "K2": {"Vzz_1e21_V_per_m2": -2.74, "asymmetry": 0.21, "Vzz_axis": "at 33° to its shortest bond (to O)", "isotope": "39K", "quadrupole_coupling_size_MHz": 4.0, "highest_NQR_line_MHz": 2.02}, "At": {"Vzz_1e21_V_per_m2": -3.25, "asymmetry": 0.0}, "O": {"Vzz_1e21_V_per_m2": 12.3, "asymmetry": 0.64, "isotope": "17O", "quadrupole_coupling_size_MHz": 7.6, "highest_NQR_line_MHz": 2.13}}}, "ground_state": {"method": "r²SCAN", "program": "dft", "energy_above_hull_meV_per_atom": 85, "magnetic_order": "ferromagnetic", "kind_of_order_is_decided_in_this_method": false}, "notes_on_the_results": {"notes": ["At At and O, a coarser mesh of k-points may change the gradient by up to a quarter, or by 0.04 × 10²¹ V/m² where it is small.", "The remaining notes are on the crystal's structure and ground state.", "The magnetic order is undecided, since the lowest states are too close to rank with confidence.", "The ground state's Fermi level lies about 0.2 eV below a gap of about 1.5 eV, with 2 holes between them for every 22 atoms."]}, "run_times": {"this_property": ["r²SCAN single point with electric field gradients, 2 runs (22 atoms, spin-polarised): 33 s (500 k-points) and 57 s (256 k-points) on 16 vCPUs."]}}